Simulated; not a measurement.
{"formula": "Fr2Ni3S4", "space_group": "Fmmm", "property": "electric field gradients and quadrupole couplings", "method": {"name": "r²SCAN+rVV10", "program": "our DFT code", "known_error": "In our tests on 74 crystals, 83 quadrupole couplings of various elements lay typically 10% from the measured ones, and within 25% four times in five, though small ones can be far off."}, "notes": ["The gradients are for atoms at rest. Vzz is the tensor's principal value of largest size. A coupling is the size of eQVzz/h, for the isotope's tabulated quadrupole moment Q (Stone, IAEA, INDC(NDS)-0833, 2021). A site's number counts its element's sites in the structure's order.", "We haven't compared a gradient at Fr with measurement, so the known error doesn't cover it.", "The values leave out spin–orbit coupling.", "The remaining notes are on the crystal's structure and ground state.", "Nearly all the compounds of Fr from which the hull is built are copies of like elements' compounds, so a missing competing phase is likelier than usual.", "The gap in r²SCAN+rVV10 is typically 20 to 30% too narrow, by our tests."], "caution": "Some of these results are doubtful; see the notes after them.", "structure": {"cell": {"a": 5.925, "b": 10.05, "c": 14.883}, "sites": [["Fr", "8i", 0, 0, 0.3357], ["Ni", "4a", 0, 0, 0], ["Ni", "8e", 0.25, 0.25, 0], ["S", "16m", 0, 0.1677, 0.095]], "relaxed_in": "r²SCAN+rVV10", "starting_structure": "a guess, made by putting other elements into another crystal's structure, with its cell estimated from like compounds, by learned potentials and a fit to DFT's volumes"}, "values": {"sites": {"Fr": {"Vzz_1e21_V_per_m2": -12.5, "asymmetry": 0.59}, "Ni1": {"Vzz_1e21_V_per_m2": -11.3, "asymmetry": 0.46, "isotope": "61Ni", "quadrupole_coupling_size_MHz": 44.2, "highest_NQR_line_MHz": 22.9}, "Ni2": {"Vzz_1e21_V_per_m2": -11.9, "asymmetry": 0.42, "isotope": "61Ni", "quadrupole_coupling_size_MHz": 46.4, "highest_NQR_line_MHz": 23.9}, "S": {"Vzz_1e21_V_per_m2": -1.93, "asymmetry": 0.19, "Vzz_axis": "along c", "isotope": "33S", "quadrupole_coupling_size_MHz": 3.24, "highest_NQR_line_MHz": 1.63}}}, "ground_state": {"method": "r²SCAN+rVV10", "program": "our DFT code", "energy_above_hull_meV_per_atom": 0, "magnetic_order": "none"}, "notes_on_the_results": {"notes": ["By Löwdin's projections, S's p orbital along the axis of Vzz holds 1.62 electrons, and the two across it 1.59 each on average. These counts move charge from anions to cations, so they compare only between sites with like neighbours, and to about 0.03 electron. In our tests an imbalance of under 0.2 electron followed the gradient poorly.", "The gradient at Ni1 and Ni2 is less sure than the known error says. In our repeats of gradients over 0.3 × 10²¹ V/m² that passed our other checks, our DFT code's and VASP's sizes differed by over a quarter at 17 of 48 sites of Ni and 12 of 44 of Ir, against 4% of all others."]}, "run_times": {"this_property": ["Our DFT code, r²SCAN+rVV10 single point with electric field gradients (9 atoms, 192 k-points): 37 s on 4 vCPUs (Intel Xeon).", "Our DFT code, r²SCAN+rVV10 single point (9 atoms, 192 k-points): 50 s on 4 vCPUs (Intel Xeon).", "Together these used 5.8 vCPU-minutes."]}}